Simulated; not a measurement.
{"formula": "K2PaTe3O12", "space_group": "R-3m", "property": "relaxed structure and formation energy", "method": {"name": "r²SCAN", "program": "dft", "known_error": "On compounds of Pa to Cm in our tests, with or without rVV10, it missed over 50 measured formation enthalpies by 0.07 to 0.08 eV per atom and 147 volumes by 2.2% on average. Its competing phases and elements may have used any of our builds. Put on one zero, their energies agreed within 0.13 meV per atom in nine of ten, but about one magnetic run in fifty ended in another state."}, "notes": ["A learned potential took the relaxation's first steps, and DFT finished it. No distortion of lower symmetry was looked for, except any that an order of spins or orbitals brings, so the crystal may be unstable against one.", "The values with spin–orbit coupling rest on a further run, with no atom moved. All the others leave it out. With Pa to Cm we haven't tested the coupling's effect on the formation energy against measurement, and it can differ much between functionals and between programs.", "The hull is built from a list of measured and predicted phases of these elements, in the same method. Most of those were relaxed by a learned potential and then loosely by DFT, which in a few left the potential's cell as it was.", "In our tests the cohesive energies of Th to Cm missed by up to 1 eV per atom.", "The states at the Fermi level are averaged over about 0.1 eV.", "A label such as O1 counts that element's sites, in the structure's order.", "The formation energy is relative to bcc K, tetragonal Pa, trigonal Te and O₂ molecules.", "Few compounds of Pa have been made, so a missing competing phase is likelier than usual.", "Protactinium has no stable isotope, so this crystal is radioactive."], "caution": "Some of these results are doubtful; see the notes after them.", "values": {"formation_energy_eV_per_atom": -1.782, "energy_above_hull_meV_per_atom": 41, "cohesive_energy_eV_per_atom": 4.5, "band_gap_eV": 0.0, "states_at_fermi_level_per_eV_per_atom": 0.08, "unenhanced_sommerfeld_coefficient_mJ_per_K2_per_mol_of_atoms": 0.19, "density_g_per_cm3": 4.94, "volume_Å3_per_atom": 16.5, "magnetic_order": "none", "formation_energy_with_spin_orbit_eV_per_atom": -1.776, "band_gap_with_spin_orbit_eV": 0.0, "states_at_fermi_level_with_spin_orbit_per_eV_per_atom": 0.08, "dimensions_of_bonding": 3, "is_polar": false, "nearest_neighbours_Å": {"Te–O": 1.94, "Pa–O": 2.16, "K–O": 3.05}, "neighbours": {"K": "9 O (3 at 3.05, 3 at 3.43 and 3 at 3.53 Å) [6 more O at 3.69 Å]", "Pa": "6 O at 2.16 Å [PaO₆ octahedron]", "Te": "6 O (2 at 1.94 and 4 at 1.96 Å) [TeO₆ octahedron, angles 85 to 95°]", "O1": "2 Te at 1.96 Å (139° apart) and 2 K at 3.05 and 3.43 Å", "O2": "1 Te at 1.94 Å, 1 Pa at 2.16 Å and 1 K at 3.53 Å"}, "shortest_distances_of_other_pairs_Å": {"K–K": 3.93}, "lowest_mixture_of_other_formulas": [{"formula": "KTe2O6", "space_group": "C2/m", "share_of_atoms": 0.5, "formation_energy_eV_per_atom": -1.263, "structure_is_from": "the Materials Project"}, {"formula": "K2Te2O7", "space_group": "Imma", "share_of_atoms": 0.229, "formation_energy_eV_per_atom": -1.363, "structure_is_by_analogy": true}, {"formula": "Pa2TeO8", "space_group": "C2/m", "share_of_atoms": 0.153, "formation_energy_eV_per_atom": -2.825, "structure_is_from": "Alexandria"}, {"formula": "K2Pa4O11", "space_group": "R-3c", "share_of_atoms": 0.118, "formation_energy_eV_per_atom": -3.594, "structure_is_by_analogy": true}], "energy_above_that_mixture_meV_per_atom": 17}, "structure": {"cell": {"a": 7.345, "c": 19.068}, "sites": [["K", "6c", 0, 0, 0.3969], ["Pa", "3a", 0, 0, 0], ["Te", "9d", 0.5, 0, 0.5], ["O", "18h", 0.1316, 0.8684, 0.1831], ["O", "18h", 0.1373, 0.8627, 0.9329]], "relaxed_in": "r²SCAN", "before_relaxation": {"source": "a calculated one from the Alexandria database", "space_group": "R-3m", "cell": {"a": 7.427, "c": 19.22}, "sites": [["K", "6c", 0, 0, 0.3946], ["Pa", "3a", 0, 0, 0], ["Te", "9d", 0.5, 0, 0.5], ["O", "18h", 0.1327, 0.8673, 0.1846], ["O", "18h", 0.1362, 0.8638, 0.9334]]}}, "notes_on_the_results": {"notes": ["Through its 6 O, Pa shares corners with 6 Te. Through its 6 O, Te shares corners with 2 Pa and 4 Te (Te–O–Te 139°). That count leaves out K.", "The crystal lies 41 meV per atom above another structure of this formula, one built by analogy with a form of K₂ThTe₃O₁₂, in space group P2_1/m. That structure has a formation energy of −1.823 eV per atom and 14.7 Å³ per atom, and is listed with 72 atoms in its primitive cell. On its own mesh of k-points, that structure's gap is 1.9 eV in r²SCAN.", "No moments survive from a start with parallel spins.", "Its Fermi level lies about 0.7 eV above a gap of about 1.9 eV, with 1 electron between them for every 18 atoms.", "By the formula's charges, its Te has a partly filled s shell, so in the real crystal those ions may split into two valences and open a gap. In our tests BaBiO₃, SrBiO₃ and BiO₂ were metals with one Bi site, but had gaps in lower forms with two."]}, "run_times": {"relaxation_and_ground_state": ["The learned potential PET-MAD, first guess at the structure, which DFT may not use (18 atoms): 13 s on 4 vCPUs (AMD EPYC).", "r²SCAN single point, 3 runs (18 atoms): from 7 s (4×4×4 k-mesh, light settings) to 26 s (4×4×4 k-mesh, spin-polarised, light settings) on 4 vCPUs, summing to 45 s.", "r²SCAN single point (18 atoms, 7×7×7 k-mesh): 10 s on 16 vCPUs (AMD EPYC).", "r²SCAN relaxation (18 atoms, 5×5×5 k-mesh, 5 steps): 10 s on 16 vCPUs (AMD EPYC).", "r²SCAN single point with band energies (18 atoms, 162 k-points, bands at 101 k-points): 12 s on 16 vCPUs (AMD EPYC).", "r²SCAN single point with density of states (18 atoms, 4×4×4 k-mesh, 8×8×8 k-mesh for the density of states): 12 s on 16 vCPUs (AMD EPYC).", "r²SCAN+SOC single point with density of states (18 atoms, 4×4×4 k-mesh, 8×8×8 k-mesh for the density of states): 27 s on 16 vCPUs (AMD EPYC).", "Together these used 23 vCPU-minutes."]}}